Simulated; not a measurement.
{"formula": "TlCu2F4", "space_group": "C2/c", "property": "magnetic ground state among collinear orders", "method": {"name": "r²SCAN", "program": "dft", "known_error": "On oxides and halides that come out as metals without a U in our tests, it told rightly whether a magnet has a net moment or is an antiferromagnet in 25 of 44, and gave moments to 32 of 38 that have no magnetic order. Its competing phases and elements may have used any of our builds. Put on one zero, their energies agreed within 0.13 meV per atom in nine of ten, but about one magnetic run in fifty ended in another state."}, "notes": ["The moments are spins alone, and a site's is that within a sphere whose radius is about 0.4 of its atom's shortest bond.", "A label such as Cu2 counts that element's sites, in the structure's order.", "The values with spin–orbit coupling rest on a further run, with no atom moved and the spins started along c. All the others leave it out.", "Without a U, r²SCAN can turn an insulating oxide or halide with moments into a metal.", "r²SCAN can give a metal moments that are too large, or that the real one lacks, and can choose the wrong order."], "caution": "Some of these results are doubtful; see the notes after them.", "structure": {"cell": {"a": 8.354, "b": 10.442, "c": 5.874, "beta": 125.25}, "sites": [["Tl", "4e", 0, 0.3739, 0.25], ["Cu", "4a", 0, 0, 0], ["Cu", "4c", 0.25, 0.25, 0], ["F", "8f", 0.1202, 0.1702, 0.6297], ["F", "8f", 0.2432, 0.4169, 0.8428]], "relaxed_in": "r²SCAN", "starting_structure": "a calculated one from the Alexandria database"}, "values": {"magnetic_order": "ferromagnetic", "kind_of_order_is_decided_in_this_method": false, "net_moment_μB_per_formula_unit": 1.0, "magnetisation_T": 0.11, "site_moments_μB": {"Cu2": 0.45, "Cu1": 0.38, "F2": 0.05, "F1": 0.05}, "spin_polarisation_at_fermi_level_percent": -100, "whole_band_gap_of_the_insulating_spin_eV": 2.59, "with_spin_orbit": {"sizes_of_spin_moments_μB": {"Cu": 0.41}, "net_spin_moment_μB_per_formula_unit": 1.0}, "without_it_on_the_same_k_points": {"sizes_of_spin_moments_μB": {"Cu": 0.41}, "net_spin_moment_μB_per_formula_unit": 1.0}, "list_of_orders": [{"order": "parallel spins", "energy_meV_per_magnetic_atom": 0}, {"order": "spins opposed in half of the Cu–Cu pairs at 3.20 Å, 1/4 at 3.46 Å and half at 6.14 Å", "energy_meV_per_magnetic_atom": 3.6}, {"order": "spins opposed in all of the Cu–Cu pairs at 3.20 Å, half at 3.46 Å and all at 6.14 Å", "energy_meV_per_magnetic_atom": 6.4}, {"order": "spins opposed in 3/4 of the Cu–Cu pairs at 3.20 Å, half at 3.46 Å and half at 6.14 Å", "energy_meV_per_magnetic_atom": 9.6}]}, "ground_state": {"method": "r²SCAN", "program": "dft", "energy_above_hull_meV_per_atom": 87}, "notes_on_the_results": {"notes": ["By their coarse meshes of k-points, the list's energies can be several meV off.", "The polarisation is averaged over about 0.1 eV, and is negative since it favours the minority spin.", "The crystal's relaxation began in space group I4_1/a with 14 atoms in the primitive cell, and didn't keep that symmetry.", "The magnetic order is undecided, since the lowest states are too close to rank with confidence. One of them has opposed spins and no net moment, and the values are for another.", "This is the lowest state found from ten collinear starts. The list's distances and energies, per Cu, are from rougher runs with fewer k-points, on the structure to which parallel spins first relaxed. With the two compared states relaxed and with the full k-points, the best other state lies 0.9 meV per Cu higher. The list leaves out further states, from +9.9 up.", "Parallel spins gain 8.8 meV per Cu by a distortion that changes the crystal's symmetry, to which an opposed order led, and the comparison allows for that.", "The ground state's Fermi level lies about 0.5 eV above a gap of about 0.4 eV, with 2 electrons between them for every 14 atoms, and about 0.6 eV below a gap of about 1.1 eV, with 2 holes between them for every 14 atoms. It is a half-metal, with its gap in the majority spin."]}}